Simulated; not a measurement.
{"formula": "CaLaCrWO6", "space_group": "Pc", "property": "surface energy and band edges", "of": {"face": "(1 0 -1)", "terminations": ["2 O, with O at 0.73 Å beneath it as cut", "2 O, with O at 0.63 Å beneath it as cut"]}, "method": {"name": "r²SCAN+U (U = 1 eV on Cr and 3 eV on W) on a slab", "program": "dft"}, "notes": ["The cut breaks 9.2 La–O (2.42 to 3.14 Å), 6.9 Ca–O (2.38 to 2.59 Å), 4.6 Cr–O (2.01 to 2.02 Å) and 4.6 W–O (2.08 to 2.09 Å) bonds per nm², for the two new faces together.", "The slab's two sides differ, so its energy and stress are their means, and any pair of numbers is in the order of the terminations.", "In the slab, the orbitals that have a U started from the crystal's own filling. The free atoms were slightly shaken. The outer ions' other fillings weren't searched, and one may lie lower.", "The slab is bare and stoichiometric. A learned potential (PET-OMat) chose its cut and starting positions, from which r²SCAN+U relaxed it, with its middle held.", "The values leave out spin–orbit coupling.", "The remaining notes are on the crystal's structure and ground state.", "The gap in r²SCAN+U may be too narrow, but a U on Mo or W can also open a gap in a crystal that is really a metal.", "The magnetic orders were compared without spin–orbit coupling, which is strong on W, and can change which is lowest.", "r²SCAN+U can choose the wrong magnetic order, or give one to a crystal that really has none."], "caution": "Some of these results are doubtful; see the notes after them.", "values": {"mean_surface_energy_J_per_m2": null, "ionisation_energy_eV": null, "electron_affinity_eV": null}, "structure": {"cell": {"a": 5.516, "b": 5.611, "c": 9.573, "beta": 125.83}, "sites": [["Ca", "2a", 0, 0.2012, 0], ["La", "2a", 0.4799, 0.288, 0.5045], ["Cr", "2a", 0.7369, 0.2498, 0.2512], ["W", "2a", 0.2386, 0.2502, 0.7524], ["O", "2a", 0.0652, 0.0363, 0.2915], ["O", "2a", 0.3999, 0.4574, 0.2082], ["O", "2a", 0.4893, 0.0309, 0.707], ["O", "2a", 0.5773, 0.2659, 1.003], ["O", "2a", 0.909, 0.227, 0.4996], ["O", "2a", 0.9831, 0.4636, 0.7997]], "relaxed_in": "r²SCAN+U (U = 1 eV on Cr and 3 eV on W)", "starting_structure": "a calculated one from the Alexandria database", "slab": {"atoms": 40, "thickness_A": 11.0, "surface_cell": {"a": 5.61, "b": 7.76, "gamma": 90.0}}}, "ground_state": {"method": "r²SCAN+U", "program": "dft", "energy_above_hull_meV_per_atom": 74, "magnetic_order": "ferrimagnetic"}, "notes_on_the_results": {"notes": ["Those differ slightly, which adds to the error of any difference between the runs, and can by itself fail a check.", "The slab, or the cell that it's set against, may not have kept the crystal's state of spins and orbitals. So its figures are unreliable, and none is given as a value.", "The remaining notes are on the crystal's structure and ground state.", "The lowest calculated mixture of competing phases rests on the fitted energy of W, with which that metal's compounds are usually off by 0.1 eV for each of its atoms, and seldom by over 0.3. Alloys and other metal-rich compounds of W are left out in r²SCAN+U, and one of them might lower the mixture.", "In rougher runs, whose k-points may differ, another magnetic order lies only 2.5 meV per Cr or W atom above the one that is given, and has a gap in r²SCAN+U that is about 0.5 eV wider."], "on_the_method": {"known_error": "None applies, since it gives no value."}}, "run_times": {"this_property": ["The learned potential PET-OMat, first guess at the structure, which DFT may not use (20 atoms): 13 s on 4 vCPUs (Intel Xeon).", "The learned potential PET-OMat, screening and relaxations of candidate slabs, 4 runs (at most 96 atoms): from 84 s (1 face) to 5.3 min (14 faces) on 16 vCPUs, summing to 11 min.", "r²SCAN+U single point, 22 runs (spin-polarised): from 14 s (20 atoms, 60 k-points) to 48 min (60 atoms, 100 k-points, cell with vacuum) on 16 vCPUs, summing to 2.1 h.", "r²SCAN+U single point, 2 runs (100 atoms, 60 k-points, spin-polarised, cell with vacuum): 23 to 24 min each on 32 vCPUs (Intel Xeon).", "r²SCAN+U single point, 2 runs (spin-polarised, cell with vacuum): 2.2 h (60 atoms, 100 k-points) and 3.4 h (100 atoms, 60 k-points) on 32 vCPUs (Intel Xeon).", "r²SCAN+U single point (100 atoms, 12 k-points, spin-polarised, cell with vacuum): 52 min on 16 vCPUs (AMD EPYC).", "r²SCAN+U relaxation in a fixed cell, 12 runs (spin-polarised): from 53 s (20 atoms, 60 k-points, 6 steps) to 14 min (60 atoms, 28 k-points, cell with vacuum, 6 steps) on 16 vCPUs (Intel Xeon), summing to 57 min.", "r²SCAN+U relaxation in a fixed cell (100 atoms, 28 k-points, spin-polarised, cell with vacuum, 11 steps): 46 min on 32 vCPUs (Intel Xeon).", "r²SCAN+U single point with band energies, 2 runs (60 atoms, bands at 29 k-points, spin-polarised, cell with vacuum): 2.1 min (12 k-points) and 6.8 min (20 k-points) on 16 vCPUs.", "r²SCAN+U single point with band energies (20 atoms, 36 k-points, bands at 1 k-point, spin-polarised): 22 s on 4 vCPUs (Intel Xeon).", "HSE06 single point with band energies, 2 runs (20 atoms, 36 k-points, bands at 4 k-points, spin-polarised): 83 s to 1.9 min each on 16 vCPUs (Intel Xeon).", "PBEsol+U single point, 2 runs (20 atoms, 12 k-points, spin-polarised): 16 to 18 s each on 4 vCPUs (AMD EPYC).", "PBEsol+U search for the lowest filling of the orbitals (20 atoms, 12 k-points, spin-polarised, light settings): 2.3 min on 4 vCPUs (AMD EPYC).", "HSE06 single point, 2 runs (40 atoms, spin-polarised, cell with vacuum): 53 min (9 k-points) and 70 min (6 k-points) on 16 vCPUs (Intel Xeon).", "HSE06 single point, unfinished (60 atoms, 12 k-points, spin-polarised, cell with vacuum): 20 h on 16 vCPUs (Intel Xeon).", "Together these used 649 vCPU-hours.", "These runs were for 7 cuts of its faces together."]}}